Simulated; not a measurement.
{"formula": "BaNb2O6", "space_group": "Pmma", "property": "Seebeck coefficient against doping and temperature", "of": {"carriers": "electrons"}, "method": {"name": "Boltzmann equation at a constant relaxation time, on r²SCAN's bands with spin–orbit coupling", "program": "The DFT code and BoltzTraP2 26.3.1", "known_error": "In our only tests with gaps over 1 eV in r²SCAN, on three oxides and TiCoSb, whose gaps reach 2.2 eV, it fell short of all 14 measured coefficients, typically by a third. Our checks add no k-points between the lines that a note describes, so a value can occasionally be off by several times what they show, above all where many bands cross near an edge, as in a supercell."}, "notes": ["Each mass is that of one parabolic band with as many electrons and the same conductivity or Seebeck coefficient.", "While one sign of carrier conducts, the coefficient depends on how the relaxation time changes with energy, and not on its length. The second set of values has scattering in proportion to the density of states, which in doped crystals missed measurements by more, nearly always falling short, and sometimes had the wrong sign.", "The highest power factor is sought among the dopings of 10¹⁷ to 10²¹ per cm³ that give the coefficient the carriers' own sign, and leave the Fermi level within 0.5 eV of the gap.", "Doping only moves the Fermi level in the static crystal's bands, which is crude at 10²¹ per cm³. Phonon drag and polarons are left out, and whether the crystal can be so doped or so heated isn't calculated.", "The remaining notes are on the crystal's structure and ground state.", "A real form can lie above another if it is made at high pressure or temperature. DFT can also misrank two forms, as r²SCAN puts rutile above anatase, and hcp Co above bcc.", "The gap in r²SCAN is typically 20 to 30% too narrow, by our tests."], "caution": "Some of these results are doubtful; see the notes after them.", "values": {"net_doping_per_cm3": [1e+18, 1e+19, 1e+20, 1e+21], "seebeck_coefficient_microvolt_per_K": {"300 K": [-560, -362, -170, -34], "600 K": [-630, -432, -236, -70], "900 K": [-673, -475, -278, -102]}, "seebeck_coefficient_with_scattering_by_density_of_states_microvolt_per_K": {"300 K": [-538, -341, -153, -9], "600 K": [-608, -409, -213, -38], "900 K": [-644, -446, -248, -67]}, "seebeck_coefficient_by_axis_microvolt_per_K": {"a": {"300 K": [-527, -328, -134, -78], "600 K": [-617, -420, -231, -138], "900 K": [-704, -507, -317, -170]}, "b": {"300 K": [-562, -364, -172, -39], "600 K": [-634, -436, -240, -79], "900 K": [-681, -482, -286, -112]}, "c": {"300 K": [-558, -360, -167, -12], "600 K": [-618, -419, -221, -30], "900 K": [-646, -448, -249, -48]}}, "conductivity_over_relaxation_time_1e18_per_ohm_m_s": {"300 K": [0.041, 0.41, 4.0, 33], "600 K": [0.038, 0.38, 3.8, 32], "900 K": [0.036, 0.36, 3.6, 31]}, "conductivity_over_relaxation_time_by_axis_1e18_per_ohm_m_s": {"a": {"300 K": [0.0013, 0.013, 0.11, 0.77], "600 K": [0.00096, 0.0096, 0.09, 0.96], "900 K": [0.00094, 0.0094, 0.093, 1.1]}, "b": {"300 K": [0.088, 0.88, 8.7, 79], "600 K": [0.085, 0.85, 8.4, 78], "900 K": [0.082, 0.82, 8.1, 76]}, "c": {"300 K": [0.032, 0.32, 3.2, 21], "600 K": [0.029, 0.29, 2.8, 18], "900 K": [0.025, 0.25, 2.4, 16]}}, "fermi_level_above_the_conduction_band_bottom_eV": {"300 K": [-0.11, -0.05, 0.02, 0.23], "600 K": [-0.27, -0.15, -0.02, 0.22], "900 K": [-0.44, -0.26, -0.07, 0.2]}, "conductivity_mass_in_electron_masses": {"300 K": [0.69, 0.69, 0.7, 0.84], "600 K": [0.73, 0.73, 0.74, 0.87], "900 K": [0.78, 0.78, 0.79, 0.91]}, "seebeck_mass_in_electron_masses": {"300 K": [1.7, 1.7, 1.6, 1.1], "600 K": [1.4, 1.4, 1.4, 1.2], "900 K": [1.3, 1.3, 1.3, 1.2]}, "highest_power_factor_over_relaxation_time_1e10_W_per_m_K2_s": {"300 K": 12, "600 K": 24, "900 K": 37}, "doping_at_that_power_factor_per_cm3": {"300 K": 1e+20, "600 K": 2e+20, "900 K": 4e+20}, "seebeck_coefficient_at_that_power_factor_microvolt_per_K": {"300 K": -158, "600 K": -166, "900 K": -162}, "gap_of_these_bands_eV": 2.34}, "structure": {"cell": {"a": 10.503, "b": 3.924, "c": 6.163}, "sites": [["Ba", "2e", 0.25, 0, 0.1831], ["Nb", "4j", 0.0774, 0.5, 0.7147], ["O", "2b", 0, 0.5, 0], ["O", "2f", 0.25, 0.5, 0.8437], ["O", "4i", 0.0845, 0, 0.7205], ["O", "4j", 0.1077, 0.5, 0.3969]], "relaxed_in": "r²SCAN", "starting_structure": "a calculated one from the Materials Project"}, "ground_state": {"method": "r²SCAN", "program": "dft", "energy_above_hull_meV_per_atom": 36, "magnetic_order": "none"}, "notes_on_the_results": {"notes": ["The bands have a gap of 2.34 eV, against a gap of 2.34 eV without spin–orbit coupling.", "Within 0.3 eV of their bottom, the conduction bands have minima at the zone-boundary point k = (0.5, 0, 0.5) (one valley, shared by 2 bands). Here k is in the reciprocal axes of the conventional cell. Valleys with a barrier of under 15 meV between them count as one. Where two bands cross, the interpolation can make the crossing look like a valley.", "The sums count the calculated bands' states within 1.2 eV of the band edges, with BoltzTraP2's limit on the Fermi function's argument (fd._FD_XMAX) set to 60. For the second set, our script finds the mean squared velocity at each energy in bins of 0.005 meV, on up to eight randomly shifted k-meshes.", "BoltzTraP2 interpolated the bands from 400 k-points that symmetry leaves distinct, and misses further points near the edges by about 1 meV. The crystal's lattice planes lie up to 10.5 Å apart, so each k-point near a band edge was put on a line of 12 across the zone, at right angles to those planes. As a check, the sums were repeated with lines of half as many, and with a Fourier series that is smoother from one line to the next, each time with other random shifts. That changes the given tables of Seebeck coefficients and conductivities by 4% or less, with a coefficient's size taken as at least 86 μV/K and at most 500.", "The values without an axis are for grains of all orientations side by side. It can conduct under 5% as well along a as it does at best, so the coefficient there is of little use.", "The remaining notes are on the crystal's structure and ground state.", "The crystal lies 36 meV per atom above another structure of this formula, a measured one (COD 1534920) in space group P2_1/c."]}, "run_times": {"this_property": ["r²SCAN+SOC single point with band energies, 4 runs (18 atoms, 40 k-points): from 23 s (bands at 36 k-points) to 64 s (bands at 165 k-points) on 16 vCPUs, summing to 3.0 min.", "BoltzTraP2, band interpolation and Boltzmann transport, 3 runs (18 atoms, 17 bands): from 12 s (400 irreducible k-points) to 16 s (257 irreducible k-points) on 4 vCPUs (AMD EPYC), summing to 42 s.", "BoltzTraP2, band interpolation and search for valleys (18 atoms, 17 bands, 241 irreducible k-points): 2 s on 4 vCPUs (AMD EPYC).", "Together these used 51 vCPU-minutes."]}}